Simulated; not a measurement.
{"formula": "K3ScIn2O6", "space_group": "C2/m", "property": "electric field gradients and quadrupole couplings", "method": {"name": "r²SCAN", "program": "dft", "known_error": "In our tests on 74 crystals, 83 quadrupole couplings of various elements lay typically 10% from the measured ones, and within 25% four times in five, though small ones can be far off."}, "notes": ["The gradients are for atoms at rest. Vzz is the tensor's principal value of largest size. A coupling is the size of eQVzz/h, for the isotope's tabulated quadrupole moment Q (Stone, IAEA, INDC(NDS)-0833, 2021). A site's number counts its element's sites in the structure's order.", "Spin–orbit coupling is left out, which can move the gradients at and beside In. In our tests it moved some heavy elements' by next to nothing, and Bi's in Bi₂Se₃ by over half.", "The remaining notes are on the crystal's structure and ground state.", "The gap in r²SCAN is typically 20 to 30% too narrow, by our tests."], "structure": {"cell": {"a": 5.676, "b": 9.831, "c": 6.405, "beta": 107.18}, "sites": [["K", "2a", 0, 0, 0], ["K", "4g", 0, 0.3321, 0], ["Sc", "2d", 0, 0.5, 0.5], ["In", "4h", 0, 0.1666, 0.5], ["O", "4i", 0.2359, 0, 0.6842], ["O", "8j", 0.2241, 0.3372, 0.6839]], "relaxed_in": "r²SCAN", "starting_structure": "a calculated one from the Alexandria database"}, "values": {"sites": {"K1": {"Vzz_1e21_V_per_m2": -5.47, "asymmetry": 0.03, "isotope": "39K", "quadrupole_coupling_size_MHz": 7.97, "highest_NQR_line_MHz": 3.99}, "K2": {"Vzz_1e21_V_per_m2": -5.45, "asymmetry": 0.02, "isotope": "39K", "quadrupole_coupling_size_MHz": 7.94, "highest_NQR_line_MHz": 3.97}, "Sc": {"Vzz_1e21_V_per_m2": 2.67, "asymmetry": 0.01, "isotope": "45Sc", "quadrupole_coupling_size_MHz": 14.2, "highest_NQR_line_MHz": 3.04}, "In": {"Vzz_1e21_V_per_m2": 5.82, "asymmetry": 0.01, "Vzz_axis": "at 59° to its shortest bond (to O)", "isotope": "115In", "quadrupole_coupling_size_MHz": 109, "highest_NQR_line_MHz": 18.1}, "O1": {"Vzz_1e21_V_per_m2": -3.73, "asymmetry": 0.53, "isotope": "17O", "quadrupole_coupling_size_MHz": 2.31, "highest_NQR_line_MHz": 0.659}, "O2": {"Vzz_1e21_V_per_m2": -3.73, "asymmetry": 0.54, "isotope": "17O", "quadrupole_coupling_size_MHz": 2.31, "highest_NQR_line_MHz": 0.658}}}, "ground_state": {"method": "r²SCAN", "program": "dft", "energy_above_hull_meV_per_atom": 21, "magnetic_order": "none"}, "notes_on_the_results": {"notes": ["By Löwdin's projections, In's p orbital along the axis of Vzz holds 0.44 electrons, and the two across it 0.42 each on average. These counts move charge from anions to cations, so they compare only between sites with like neighbours, and to about 0.03 electron. In our tests an imbalance of under 0.2 electron followed the gradient poorly."]}, "run_times": {"this_property": ["r²SCAN single point with electric field gradients (12 atoms, 240 k-points): 25 s on 4 vCPUs (Intel Xeon).", "r²SCAN single point (12 atoms, 240 k-points): 18 s on 4 vCPUs (Intel Xeon).", "Together these used 2.9 vCPU-minutes."]}}